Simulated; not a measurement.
{"formula": "Li6Eu2P5", "space_group": "I4/mmm", "property": "electric field gradients and quadrupole couplings", "method": {"name": "r²SCAN", "program": "dft", "known_error": "In our tests on 74 crystals, none a known magnet or with a U, 83 quadrupole couplings lay typically 10% from the measured ones, but small ones can be far off, and in four salts with nearly degenerate d orbitals Fe's Mössbauer splittings were mostly 1.6 to 3 times too large."}, "notes": ["The gradients are for atoms at rest. Vzz is the tensor's principal value of largest size. A coupling is the size of eQVzz/h, for the isotope's tabulated quadrupole moment Q (Stone, IAEA, INDC(NDS)-0833, 2021). A site's number counts its element's sites in the structure's order.", "Spin–orbit coupling is left out, which can move the gradients at and beside Eu. In our tests it moved some heavy elements' by next to nothing, and Bi's in Bi₂Se₃ by over half.", "We haven't compared a gradient at Eu with measurement, so the known error doesn't cover it.", "The gradients are those of the magnetic state, whose order, uneven filling of the orbitals or slight distortion can give a site a gradient or an asymmetry that the structure's symmetry forbids. Where it makes a site's atoms differ, the largest is given. An NQR line leaves out the hyperfine field of that order, which would split it.", "The remaining notes are on the crystal's structure and ground state.", "r²SCAN puts Eu's filled 4f levels too high, which narrows the gap of a compound of divalent Eu or closes it, and its volume can be 5% too small. It also binds trivalent Eu too weakly, by about 0.6 eV for each Eu atom beyond its usual error, in our test against measurement.", "r²SCAN can choose the wrong magnetic order in a metal."], "caution": "Some of these results are doubtful; see the notes after them.", "values": {"sites": {"Li1": {"Vzz_1e21_V_per_m2": -0.09, "asymmetry": 0.0, "Vzz_axis": "along c", "isotope": "7Li", "quadrupole_coupling_size_MHz": 0.09, "highest_NQR_line_MHz": 0.045}, "Li2": {"Vzz_1e21_V_per_m2": 0.14, "asymmetry": 1.0, "isotope": "7Li", "quadrupole_coupling_size_MHz": 0.138, "highest_NQR_line_MHz": 0.079}, "Eu": {"Vzz_1e21_V_per_m2": 6.72, "asymmetry": 0.0, "isotope": "151Eu", "quadrupole_coupling_size_MHz": 147, "highest_NQR_line_MHz": 44.0}, "P1": {"Vzz_1e21_V_per_m2": 3.92, "asymmetry": 0.0}, "P2": {"Vzz_1e21_V_per_m2": 8.71, "asymmetry": 0.0}, "P3": {"Vzz_1e21_V_per_m2": 10.6, "asymmetry": 0.0}}}, "structure": {"cell": {"a": 4.134, "c": 26.373}, "sites": [["Li", "4d", 0, 0.5, 0.25], ["Li", "8g", 0, 0.5, 0.0489], ["Eu", "4e", 0, 0, 0.1446], ["P", "2a", 0, 0, 0], ["P", "4e", 0, 0, 0.3057], ["P", "4e", 0, 0, 0.3899]], "relaxed_in": "r²SCAN", "starting_structure": "a guess, made by putting other elements into another crystal's structure, and relaxing or resizing it with learned potentials"}, "ground_state": {"method": "r²SCAN", "program": "dft", "energy_above_hull_meV_per_atom": 0, "magnetic_order": "ferromagnetic", "kind_of_order_is_decided_in_this_method": false}, "notes_on_the_results": {"notes": ["At Eu, P1, P2 and P3, a coarser mesh of k-points may change the gradient by up to a quarter, or by 0.04 × 10²¹ V/m² where it is small.", "Where the asymmetry is near 1, Vzz's sign and axis say little.", "The remaining notes are on the crystal's structure and ground state.", "The magnetic order is undecided, since the lowest states are too close to rank with confidence."]}, "run_times": {"this_property": ["r²SCAN single point with electric field gradients, 2 runs (13 atoms, spin-polarised): 10 s (400 k-points) and 16 s (1,125 k-points) on 16 vCPUs (AMD EPYC)."]}}